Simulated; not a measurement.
{"formula": "PdGeO4", "space_group": "C2/m", "property": "point defect", "of": {"defect": "O vacancy", "site": ["O", "4i", 0.1097, 0, 0.3792]}, "method": {"name": "r²SCAN+rVV10 supercell at one k-point, searched from several starting structures in PBEsol, corrected for its size, and set against HSE06's band edges", "program": "VASP 6.6.1, with our DFT code for the band edges and the permittivity, and pydefect 0.10.1 for the correction", "known_error": "Seven anion vacancies' levels were 0.6 eV from measured ones on average; formation energies were 0.5 eV off for Schottky and Frenkel pairs, nearly all in halides, and a like calculation of neutral oxygen vacancies was 0.8 eV off."}, "notes": ["Charges from +2 to 0 were calculated, in a supercell of 72 atoms whose images lie 9.9 Å apart. There, at one mean-value k-point, away from Γ, VASP relaxed seven defect structures with PBEsol, and then, with r²SCAN+rVV10, the best at each charge that the defect held. A relaxation stops, often at its first step in the second functional, once it is predicted to gain under 4 meV more in the first or 8 meV in the second, and that gain is counted. One that runs out of steps may have up to 50 meV left. The size correction (after Kumagai and Oba) uses a static permittivity of 3.7 to 14.9 by axis. Of two sites it is on the one that is lowest at a charge of +2, by 0.23 eV in PBEsol. Its other charges were started only there, and on another site its levels may differ.", "The remaining notes are on the crystal's structure and ground state.", "In our tests on compounds of Rh, Ir, Pd, Pt or Au with oxygen or a halogen, the gap in r²SCAN+rVV10 was typically 30 to 50% narrower than HSE06's, which may itself be too wide."], "caution": "Some of these results are doubtful; see the notes after them.", "values": {"host_band_gap_eV": 3.11, "stable_charges": [2, 1, 0], "further_charges_may_be_stable": true, "transition_levels": [{"charges": "+2/+1", "above_valence_band_eV": 0.59, "below_conduction_band_eV": 2.52}, {"charges": "+1/0", "above_valence_band_eV": 1.92, "below_conduction_band_eV": 1.19}], "formation_energy_with_fermi_level_at_valence_band_top_eV": {"+2": -0.01, "+1": 0.58, "0": 2.5}, "formation_energy_with_fermi_level_in_mid_gap_eV": 2.14, "growth_for_these_energies": {"chemical_potentials_from_elements_at_0_K_eV": {"O": -0.27}, "in_equilibrium_with": ["the phases into which the crystal would decompose, in its place", "solid PdO₂ (structure by analogy)", "solid Pd₂O₃ from OQMD"]}, "unpaired_electrons": {"+2": 0, "+1": 1, "0": 0}, "capture_of_a_carrier": {"charge_before": 0, "captures": "hole", "zero_phonon_line_eV": 1.92, "relaxation_energy_eV": 0.57, "mean_phonon_energy_meV": 45, "huang_rhys_factor": 12.8, "classical_barrier_to_nonradiative_capture_eV": 0.79, "emission_peak_if_radiative_eV": 1.35, "emission_width_at_300_K_eV": 0.45}}, "structure": {"cell": {"a": 8.943, "b": 2.937, "c": 5.132, "beta": 101}, "sites": [["Pd", "2a", 0, 0, 0], ["Ge", "2d", 0, 0.5, 0.5], ["O", "4i", 0.1097, 0, 0.3792], ["O", "4i", 0.3891, 0, 0.1441]], "relaxed_in": "r²SCAN+rVV10", "starting_structure": "a calculated one from the Alexandria database"}, "ground_state": {"method": "r²SCAN+rVV10", "program": "our DFT code", "energy_above_hull_meV_per_atom": 95, "magnetic_order": "none"}, "notes_on_the_results": {"notes": ["Aligned by the mean electrostatic potential, HSE06's valence-band top lies 0.95 eV below r²SCAN+rVV10's, and its conduction-band bottom 0.36 eV above r²SCAN+rVV10's, whose gap is 1.79 eV with the supercell's settings. Unless it is said below, a deep level stays put while those edges move, so its depth changes by that edge's shift.", "At a charge of +2, its 2 nearest Ge (at first 1.93 Å away) move about 0.25 Å outwards, and its nearest Pd (at first 2.01 Å away) moves by under 0.05 Å on average. At a charge of +1, with one unpaired electron and 84% of the atoms' spin on one Pd and one O, its 2 nearest Ge (at first 1.93 Å away) move about 0.25 Å outwards, and its nearest Pd (at first 2.01 Å away) moves about 0.05 Å inwards. At a charge of 0, its 2 nearest Ge (at first 1.93 Å away) move about 0.2 Å outwards, and its nearest Pd (at first 2.01 Å away) moves about 0.2 Å inwards.", "By these energies the crystal can't form from O₂ at 1000 K and 1 bar (−1.10 eV for O), so, of the growths that its competing phases allow, the one that needs the least of that gas is taken, whether or not it is the best. These energies put the crystal 95 meV per atom above its competing phases of other formulas, so it is taken as level with them, which narrows the chemical potentials' range or fixes them.", "At a charge of 0 the defect can capture a hole from the valence-band top, which frees 1.92 eV. The atoms then move, by 2.1 amu^½ Å in mass-weighted distance, and give 0.57 eV to phonons, so the emission peaks at 1.35 eV. Of that relaxation, 0.14 eV is the correction for the cell's size, mostly for the ions' polarisation beyond it. The motion and its forces are only those within the cell. By the forces that set off that motion, the phonons' mean energy is 45 meV, and so the Huang–Rhys factor is 13. That makes the band 0.38 eV wide at half its height in the cold, and 0.45 eV at 300 K. The two states' parabolas cross 0.79 eV up, which is the classical barrier to capture without light. Any error in HSE06's gap passes into these energies. Stiff modes rule the phonons' mean energy, so the Huang–Rhys factor is a lower bound. In our tests in GaN, this method's emission peaks were 0.15 to 0.9 eV too low.", "No run was made at a negative charge, since the search stops where PBEsol shows no level of the defect's own for more electrons, so such a state isn't ruled out.", "No growth is in equilibrium with so unstable a crystal. Its own atoms' chemical potentials are on average 0.09 eV higher than those that are used, and one element's may be many times that, which would shift the formation energies, but not the levels.", "The level (+2/+1) lies inside r²SCAN's own valence band, and would leave the gap if it moved with that edge to HSE06's. In such a compound of Pd, HSE06's gap may be too wide as well as too narrow, and the levels' depths err with it. The edges' error also passes into the formation energies of charged states, and of those with a shallow or localised carrier."]}, "run_times": {"this_property": ["Our DFT code, r²SCAN single point, 2 runs (6 atoms): 5 s (128 k-points) and 9 s (648 k-points) on 4 vCPUs (AMD EPYC).", "Our DFT code, r²SCAN single point with band energies, 3 runs (6 atoms, 128 k-points): from 6 s (bands at 45 k-points) to 8 s (bands at 235 k-points) on 4 vCPUs (AMD EPYC), summing to 20 s.", "Our DFT code, HSE06 single point with band energies (6 atoms, 128 k-points, bands at 4 k-points): 43 s on 16 vCPUs (AMD EPYC).", "Our DFT code, r²SCAN single point with band energies (6 atoms, 288 k-points, bands at 4 k-points): 7 s on 4 vCPUs (AMD EPYC).", "Our DFT code, r²SCAN DFPT Γ-point phonons, permittivity and Born charges with their ground state (6 atoms, 240 k-points, further k-points of its own for the field's response): 17 s on 16 vCPUs (AMD EPYC).", "pydefect, finite-size charge corrections, 9 runs: 2 to 3 s each on 4 vCPUs (Intel Xeon), summing to 22 s.", "Its runs, timed or not, include those on the perfect crystal, and any on an element, but not those behind its hull of competing phases."]}}